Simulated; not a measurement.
{"property": "capture of carriers at a defect's level", "host": "zinc-blende GaAs", "formula": "GaAs", "space_group": "F-43m", "defect": "As on a site of Ga next to Mg on a site of Ga", "symbol": "As_Ga–Mg_Ga", "level": "(+1/0)", "series": ["Capture at the levels of As_Ga–Mg_Ga in zinc-blende GaAs", "Capture at the (+1/0) level of As_Ga in zinc-blende GaAs, alone and with a neighbouring defect", "Capture at the (+1/0) level of Mg_Ga in zinc-blende GaAs, alone and with a neighbouring defect"], "method": "Every value is calculated by DFT, and not measured, in our plane-wave PAW DFT code. Each is under its method's name: the screened hybrid HSE06; DD-r²SCAN, which is r²SCAN with a share of 1/ε∞ = 0.086 of unscreened exact exchange; the middle-range hybrid HISS; or plain r²SCAN, whose gap is too narrow. The cell has 216 sites, on r²SCAN's lattice, with one mean-value k-point and smooth cutoffs centred on 300 eV (HSE06 and HISS) and 360 eV (DD-r²SCAN and r²SCAN). The defect's runs and the band edges take large frozen cores for As. Each charge's start came from a search of many sites, shapes and spins in r²SCAN and HSE06, on an earlier build. HSE06 relaxed those starts. To find two states that a downhill path joins, one charge's structure is then given the other charge and relaxed. Each method relaxed both states at those spins, and followed each along the line through the minima, with closed shells kept unpolarised. Lower electronic states were searched for at both minima's structures, and not at the other points. The points take a looser SCF tolerance than the default, which moved a test's energy by under 0.2 meV. Where the carrier leaves its orbital on the defect, the difference of the two curves is extended as a straight line. Levels have Kumagai and Oba's correction (Phys. Rev. B 89, 195205), and count from that method's own band edges. The ions beyond the cell are added, as a second vibration that a point charge displaces, to the relaxation energies, Huang–Rhys factors, light, barriers and cross-sections. Cross-sections follow Alkauskas, Yan and Van de Walle (Phys. Rev. B 90, 075202), on each method's anharmonic curves. All take HSE06's electron–phonon coupling with the bands within 26 meV of the edge, uncorrected for the cell's charge, and a point charge's Sommerfeld factor at HSE06's harmonic mean mass. That analysis is by our own code. There is no spin–orbit coupling, dispersion term, vibrational entropy or narrowing of the gap by vibrations.", "lab_check": {"result": "This kind missed most of the marks that were set before it was compared with measurements. Only its levels passed. The figures are HSE06's, mostly for Si, Ge and GaN, and no gate oxide or silicon nitride was checked.", "levels": "Passed in HSE06 and DD-r²SCAN, and missed in the other two. 55 of 57 were found, and missed by 0.13 eV on average (10% of the gap), and by up to 0.67. DD-r²SCAN's missed by 0.13, HISS's by 0.18 and r²SCAN's by 0.28. Differences within a host missed by 0.14 eV, which is 90% of their mean size, though those over 0.2 eV had the right sign in 93% of pairs. The only three in oxides (Ga₂O₃ and ZnO) were all about 0.4 eV too shallow (34 to 71% of their depth). HSE06's gaps of GaN and AlN are 8% too narrow, and the other hybrids' 5 to 16% too wide. Oxides' gaps may be further off.", "relaxation_energies": "Missed. 20 were too large by 0.17 eV on average (53% of the measured mean), as an offset and not a factor, and the other hybrids' were larger still. In GaN about 0.07 eV of that comes from how the measured ones are defined. Changes within a host were good to 28%, and those over 0.1 eV had the right sign in 96% of pairs. Ten phonon energies were 37% too low, largely as they leave out the ions beyond the cell.", "light": "Missed. All 16 energies were too low, by 0.45 eV on average (17%; DD-r²SCAN's missed by 12% and HISS's by 11%) and by up to 1.3 in ZnO, though changes over 0.2 eV within a host all had the right sign. Ten widths in GaN were within 11% on average, but their order was unreliable.", "cross_sections": "Missed badly. 30 of 44 got a value. The 16 that release under three times their relaxation energy were off by a median factor of 10, and by up to 10⁵. The other 14 were off by a median factor of about 6,000, and by up to 10¹⁰ or more, nearly all too low, as were all 7 at attractive centres.", "barriers": "Missed. The cross-sections' own had a value for only 11, which missed by 0.02 eV on average, or as much as their size. Of the 16 classical barriers on the curves, 8 were under 0.1 eV, and the rest were 0.12 to 2.3 eV. So a high barrier or a small cross-section here doesn't show that the real capture is slow."}, "known_error": "A random sample, of 69 levels of 25 defects, was repeated in HSE06 in a cell about twice as large, at one k-point. In gaps over 2 eV the levels moved by 0.3% of the gap on average, the relaxation energies by 1.5% of their mean and the barriers by 5% of theirs. In narrower gaps those were 1.3%, 7% and 27%, the last mostly in a few cases. Cross-sections typically moved under twofold, but at worst by over 10⁵ (in Ge). By the later, fuller set of those repeats, about one in nine distances between the minima, and one in seven Huang–Rhys factors, moved by 10% or more. Searching 26 crossings in all coordinates changed their barriers by about 20% of their mean, and lowered 5 by over 0.1 eV. In a small cell, VASP's HSE06 repeated 172 sums of the two relaxation energies to 0.3% of their mean in the wider gaps, and to 0.5% in the narrower. In one more it ended in another electronic state, and was 55% higher. A barrier that rests on an extended curve is rough. Searching 61 defects again, with three times the random moves, found a lower state at 7 of their 183 stable charges (4%).", "definitions": "Q is the mass-weighted distance along the straight line from the higher charge's minimum (x = 0) to the lower's (x = 1). A charge's relaxation energy is its energy at the other's structure above its own minimum. Its phonon energy is from the cell's curvature along Q about that minimum, and its Huang–Rhys factor counts the phonons in its relaxation. A barrier on the curves is the least classical energy at which the two states meet, with the carrier at its band's edge. Tunnelling or a crossing off the line can make a real activation energy far lower, and a repulsive centre's field adds to it. Marcus's is (released − λ)²/4λ, for the mean relaxation energy λ, where the two are within twofold. A capture is inverted if it releases more than the final charge's relaxation energy. Light's energies are vertical ones, between the level and that band's edge. They're given where they lie in the gap and both charges keep the carrier on the defect, and don't show that it glows. A width is at half height, for a Gaussian. It takes one vibration along the line for all those in the cell, and so is narrower than they would give wherever soft and stiff ones both take part. A cross-section is for direct capture by many phonons alone, into one final structure, and is the coefficient over √(3kT/m), with the density-of-states mass. It leaves out capture through excited or hydrogen-like states, other vibrations, Auger capture and light, so a real one can be far larger. The carrier is taken to be in its band, though many oxides trap holes by themselves. A host's atom between the sites, with an empty site beside it, has sometimes just swung aside by about 1 Å, with its bonds whole. A small v is a vacancy.", "notes_with_values_in_HSE06_unless_they_name_another_method": ["Some of these results are doubtful; see the notes after them."], "band_gap_eV": {"HSE06": 1.35, "DD-r²SCAN": 1.35, "HISS": 1.72, "r²SCAN": 0.96}, "level_above_valence_band_eV": {"HSE06": 0.72, "DD-r²SCAN": 0.65, "HISS": 0.92, "r²SCAN": 0.43}, "distance_between_the_minima_u½Å": {"HSE06": 2.12, "DD-r²SCAN": 2.14, "HISS": 2.18, "r²SCAN": 2.07}, "longest_move_of_an_atom_Å": {"HSE06": 0.1, "DD-r²SCAN": 0.1, "HISS": 0.11, "r²SCAN": 0.1}, "part_of_each_relaxation_energy_from_ions_beyond_the_cell_eV": 0.01, "states": [{"charge": 1, "net_spin_μB": 0, "structure_in_HSE06": "One As lies on a 4-fold site of Ga, with 4 As at 2.44 to 2.48 Å. One Mg lies on a 4-fold site of Ga, with 4 As at 2.52 to 2.59 Å. Those two atoms are 4.07 Å apart.", "relaxation_energy_eV": {"HSE06": 0.18, "DD-r²SCAN": 0.18, "HISS": 0.2, "r²SCAN": 0.16}, "phonon_energy_meV": {"HSE06": 18, "DD-r²SCAN": 17, "HISS": 18, "r²SCAN": 17}, "Huang_Rhys_factor": {"HSE06": 9.6, "DD-r²SCAN": 9.7, "HISS": 11.0, "r²SCAN": 8.9}}, {"charge": 0, "net_spin_μB": 1, "structure_in_HSE06": "One As lies on a 4-fold site of Ga, with 4 As at 2.47 to 2.56 Å. One Mg lies on a 4-fold site of Ga, with 4 As at 2.52 to 2.57 Å. Those two atoms are 4.07 Å apart.", "relaxation_energy_eV": {"HSE06": 0.17, "DD-r²SCAN": 0.18, "HISS": 0.2, "r²SCAN": 0.16}, "phonon_energy_meV": {"HSE06": 17, "DD-r²SCAN": 17, "HISS": 18, "r²SCAN": 17}, "Huang_Rhys_factor": {"HSE06": 9.7, "DD-r²SCAN": 9.9, "HISS": 11.0, "r²SCAN": 9.0}}], "electron_capture": {"reaction": "As_Ga–Mg_Ga(+1) + e⁻ → As_Ga–Mg_Ga(0)", "centre": "attractive", "energy_released_eV": {"HSE06": 0.62, "DD-r²SCAN": 0.7, "HISS": 0.79, "r²SCAN": 0.53}, "barrier_rests_on_an_extended_curve_in": "r²SCAN", "barrier_on_the_curves_eV": {"HSE06": 0.35, "DD-r²SCAN": 0.47, "HISS": 0.57, "r²SCAN": 0.24}, "Marcus's_barrier_eV": {"HSE06": 0.29, "DD-r²SCAN": 0.39, "HISS": 0.44, "r²SCAN": 0.21}, "emitted_light_eV": {"HSE06": 0.45, "DD-r²SCAN": 0.53, "HISS": 0.59, "r²SCAN": 0.37}, "its_width_at_0_K_eV": {"HSE06": 0.13, "DD-r²SCAN": 0.14, "HISS": 0.15, "r²SCAN": 0.13}, "absorbed_light_that_frees_the_carrier_eV": {"HSE06": 0.8, "DD-r²SCAN": 0.88, "HISS": 1.0, "r²SCAN": 0.68}, "doubts_on_the_cross_section": "In HSE06 the capture releases over three times its relaxation energy, where one vibration gives far too little, and other routes usually take over. An attractive centre often captures much faster through its hydrogen-like states.", "direct_multiphonon_cross_section_at_300_K_cm²": {"HSE06": 8.2e-18, "DD-r²SCAN": 4.1e-19, "HISS": 4.4e-20, "r²SCAN": 1.4e-16}, "its_range_among_the_hybrids_in_decades": 2.3, "in_HSE06": {"coupling_eV_per_u½Å": 0.034, "coupling_taken_at": "As_Ga–Mg_Ga(0)", "Sommerfeld_factor_at_300_K": 3.2, "coefficient_at_300_K_cm³_per_s": 3.9e-10, "cross_section_cm²": {"150 K": 1.9e-19, "450 K": 7.4e-17}, "its_activation_energy_near_300_K_eV": 0.15}}, "hole_capture": {"reaction": "As_Ga–Mg_Ga(0) + h⁺ → As_Ga–Mg_Ga(+1)", "centre": "neutral", "energy_released_eV": {"HSE06": 0.72, "DD-r²SCAN": 0.65, "HISS": 0.92, "r²SCAN": 0.43}, "barrier_on_the_curves_eV": {"HSE06": 0.49, "DD-r²SCAN": 0.36, "HISS": 0.77, "r²SCAN": 0.13}, "Marcus's_barrier_eV": {"HSE06": 0.43, "DD-r²SCAN": 0.31, "HISS": 0.65, "r²SCAN": 0.12}, "emitted_light_eV": {"HSE06": 0.55, "DD-r²SCAN": 0.47, "HISS": 0.72, "r²SCAN": 0.27}, "its_width_at_0_K_eV": {"HSE06": 0.13, "DD-r²SCAN": 0.13, "HISS": 0.15, "r²SCAN": 0.13}, "absorbed_light_that_frees_the_carrier_eV": {"HSE06": 0.9, "DD-r²SCAN": 0.82, "HISS": 1.12, "r²SCAN": 0.59}, "doubts_on_the_cross_section": "In HSE06 the capture releases over three times its relaxation energy, where one vibration gives far too little, and other routes usually take over. With the coupling at As_Ga–Mg_Ga(0) instead, HSE06 gives 4.7e-24 cm².", "direct_multiphonon_cross_section_at_300_K_cm²": {"HSE06": 6.3e-22, "DD-r²SCAN": 1.8e-20, "HISS": "under 1e-24", "r²SCAN": 9.5e-18}, "in_HSE06": {"coupling_eV_per_u½Å": 0.002, "coupling_taken_at": "As_Ga–Mg_Ga(+1)", "Sommerfeld_factor_at_300_K": 1.0, "coefficient_at_300_K_cm³_per_s": 9.6e-15, "cross_section_cm²": {"150 K": 2.2e-24, "450 K": 1.8e-20}, "its_activation_energy_near_300_K_eV": 0.22}}, "agreement_between_methods": {"the_level_lies": {"in the gap's upper half": "HSE06 and HISS", "in the gap's lower half": "DD-r²SCAN and r²SCAN"}, "the_lower_barrier_on_the_curves_is": {"the electron's": "HSE06 and HISS", "the hole's": "DD-r²SCAN and r²SCAN"}, "the_electron's_capture_is": {"inverted": "HSE06, DD-r²SCAN, HISS and r²SCAN"}, "the_hole's_capture_is": {"inverted": "HSE06, DD-r²SCAN, HISS and r²SCAN"}, "range_of_λ_among_the_hybrids_as_percent_of_its_mean": 14}, "atoms_in_HSE06": {"orbital_that_takes_the_carrier": "By Löwdin's projections at x = 0.5 and one k-point, which can make like atoms differ, it has 16% on As1 (mostly s), 15% on As5 (mostly p), 15% on As4 (mostly p), 13% on As3 (mostly p) and 8% on As2 (mostly p), and 11% on the half of the atoms that is furthest from the defect.", "bonds_and_near_distances_that_change_most_Å_from_+1_to_0": ["As5–As1 2.480 → 2.562", "As4–As1 2.480 → 2.562", "As3–As1 2.463 → 2.527", "Ga2–As5 2.532 → 2.481", "As4–Ga1 2.532 → 2.481", "Ga3–As5 2.511 → 2.464"], "columns": "atom | place at x = 0, in Å from the defect's middle | move to x = 1, in Å | moments at x = 0 and 1, in μB | Bader charges likewise", "nearest_atoms": ["As1 | 1.44 0.04 1.44 | 0.02 -0.02 0.02 | 0.00 0.08 | 0.04 0.15", "Mg1 | -1.44 -0.04 -1.44 | 0.02 0.01 0.02 | 0.00 0.00 | 1.57 1.57", "As2 | 0.05 1.48 0.05 | 0.01 0.01 0.01 | 0.00 0.08 | -0.71 -0.80", "As3 | 2.87 1.44 2.87 | 0.03 0.08 0.03 | 0.00 0.15 | -0.52 -0.61", "As4 | 2.84 -1.41 0.00 | 0.04 -0.04 -0.08 | 0.00 0.17 | -0.51 -0.61", "As5 | -0.01 -1.41 2.84 | -0.08 -0.04 0.04 | 0.00 0.17 | -0.51 -0.61", "As6 | -2.91 -1.45 0.04 | 0.01 -0.01 0.00 | 0.00 0.00 | -1.06 -1.06", "As7 | 0.04 -1.45 -2.91 | 0.00 -0.01 0.01 | 0.00 0.00 | -1.06 -1.06", "As8 | -2.87 1.49 -2.87 | 0.01 -0.01 0.01 | 0.00 0.01 | -1.06 -1.06", "Ga1 | 1.36 -2.85 -1.47 | 0.03 -0.01 -0.01 | 0.00 0.01 | 0.81 0.81", "Ga2 | -1.47 -2.85 1.36 | -0.01 -0.01 0.03 | 0.00 0.01 | 0.81 0.81", "Ga3 | -1.44 0.07 4.27 | -0.02 -0.03 0.01 | 0.00 0.01 | 0.80 0.81"]}, "curves_in_HSE06": {"columns": "x | Q in u½Å | the cell's energy in eV above its own minimum, of As_Ga–Mg_Ga(+1) | of As_Ga–Mg_Ga(0). Brackets mark a point that the curve leaves out, as one charge's electrons are changing their state there or before it, and a dash one that wasn't obtained.", "points": ["-3.73 | -7.92 | 2.614 | –", "-2.79 | -5.92 | 1.413 | (2.287)", "-1.86 | -3.95 | 0.612 | 1.309", "-0.92 | -1.96 | 0.146 | 0.590", "0.00 | 0.00 | 0.000 | 0.159", "0.25 | 0.53 | 0.010 | 0.090", "0.50 | 1.06 | 0.041 | 0.040", "0.75 | 1.59 | 0.091 | 0.010", "1.00 | 2.12 | 0.161 | 0.000", "1.94 | 4.11 | 0.588 | 0.139", "2.95 | 6.26 | 1.327 | 0.597", "3.99 | 8.48 | (2.359) | 1.396", "5.10 | 10.84 | (3.622) | 2.594"]}, "host_crystal": {"primitive_cell_Å": ["2.8340 -2.8341 0.0000", "-2.8340 0.0000 -2.8340", "2.8340 2.8341 0.0000"], "supercell_matrix": [[3, 6, 3], [3, 0, 3], [3, 0, -3]], "nearest_image_Å": 17, "means_over_directions_in_r²SCAN": {"optical_permittivity": 11.67, "static_permittivity": 13.6, "mean_longitudinal_optical_phonon_meV": 36}, "masses_of_one_band_and_valley_in_HSE06": {"electron": {"density_of_states": 0.061, "harmonic_mean": 0.061}, "hole": {"density_of_states": 0.58, "harmonic_mean": 0.13}}}, "notes_on_the_results": {"notes_with_values_in_HSE06_unless_they_name_another_method": ["In this host bonds that should be equal can come out slightly unequal. "]}, "run_times": ["HSE06 relaxation and search for lower electronic states in our DFT code, 3 runs (216 atoms): 28 to 34 s each on one H100.", "HSE06 in our DFT code: both charges' relaxations, the points of both curves, and the searches for lower electronic states (216 atoms): 237 s on one H100.", "HSE06 relaxation of the perfect supercell, and band edges in the primitive cell, in our DFT code (216 atoms): 13 s on one H200.", "HSE06 electron–phonon couplings with the band edges in our DFT code (216 atoms): 169 s on one H100.", "DD-r²SCAN in our DFT code: both charges' relaxations, the points of both curves, and the searches for lower electronic states (216 atoms): 310 s on one H100.", "DD-r²SCAN relaxation of the perfect supercell, and band edges in the primitive cell, in our DFT code (216 atoms): 17 s on one H100.", "HISS in our DFT code: both charges' relaxations, the points of both curves, and the searches for lower electronic states (216 atoms): 278 s on one H100.", "HISS relaxation of the perfect supercell, and band edges in the primitive cell, in our DFT code (216 atoms): 24 s on one H100.", "r²SCAN in our DFT code: both charges' relaxations, the points of both curves, and the searches for lower electronic states (216 atoms): 1,941 s on 32 vCPUs (Intel Xeon 6975P-C).", "r²SCAN relaxation of the perfect supercell, and band edges in the primitive cell, in our DFT code (216 atoms): 34 s on 32 vCPUs (AMD EPYC)."]}